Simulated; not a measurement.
{"formula": "Hf2Rh3Zn", "space_group": "P-3m1", "property": "relaxed structure and formation energy", "method": {"name": "r²SCAN", "program": "dft", "known_error": "On alloys and other crystals with few anions or none in our tests, it missed measured formation enthalpies by 0.05 eV per atom and volumes by 1.5% on average. Its competing phases and elements may have used any of our builds. Put on one zero, their energies agreed within 0.13 meV per atom in nine of ten, but about one magnetic run in fifty ended in another state."}, "notes": ["A learned potential took the relaxation's first steps, and DFT finished it. No distortion of lower symmetry was looked for, except any that an order of spins or orbitals brings, so the crystal may be unstable against one.", "The values with spin–orbit coupling rest on a further run, with no atom moved. All the others leave it out.", "The hull is built from a list of measured and predicted phases of these elements, in the same method. Most of those were relaxed by a learned potential and then loosely by DFT, which in a few left the potential's cell as it was.", "In our tests the cohesive energies of 22 transition metals missed by 0.4 eV per atom on average, and a compound carries its elements' errors in proportion.", "The states at the Fermi level are averaged over about 0.1 eV.", "A label such as Hf1 counts that element's sites, in the structure's order.", "The formation energy is relative to hcp Hf, fcc Rh and hcp Zn.", "Our list of phases has no other structure of this formula, so none was compared."], "caution": "Some of these results are doubtful; see the notes after them.", "values": {"formation_energy_eV_per_atom": -0.883, "energy_above_hull_meV_per_atom": 33, "cohesive_energy_eV_per_atom": 5.97, "band_gap_eV": 0.0, "states_at_fermi_level_per_eV_per_atom": 0.66, "unenhanced_sommerfeld_coefficient_mJ_per_K2_per_mol_of_atoms": 1.57, "density_g_per_cm3": 12.72, "volume_Å3_per_atom": 15.9, "magnetic_order": "none", "formation_energy_with_spin_orbit_eV_per_atom": -0.888, "band_gap_with_spin_orbit_eV": 0.0, "states_at_fermi_level_with_spin_orbit_per_eV_per_atom": 0.66, "dimensions_of_bonding": 3, "is_polar": false, "nearest_neighbours_Å": {"Hf–Rh": 2.62, "Rh–Zn": 2.67}, "neighbours": {"Hf1": "8 Rh (6 at 2.73 and 2 at 2.74 Å) and 6 Hf at 3.28 Å", "Hf2": "8 Rh (6 at 2.73 and 2 at 2.75 Å) and 6 Zn at 3.16 Å", "Hf3": "8 Rh at 2.62 to 2.89 Å, 3 Zn at 3.08 Å and 3 Hf at 3.28 Å", "Rh1": "5 Hf (3 at 2.69, 1 at 2.74 and 1 at 2.75 Å), 3 Zn at 2.75 Å and 6 Rh (3 at 3.19 and 3 at 3.20 Å)", "Rh2": "4 Hf (1 at 2.62 and 3 at 2.73 Å), 4 Zn (1 at 2.67 and 3 at 2.76 Å) and 3 Rh at 3.10 Å", "Rh3": "7 Hf (3 at 2.73, 3 at 2.82 and 1 at 2.89 Å), 1 Zn at 2.80 Å and 6 Rh (3 at 3.13 and 3 at 3.19 Å)", "Zn": "8 Rh at 2.67 to 2.80 Å and 6 Hf (3 at 3.08 and 3 at 3.16 Å)"}, "lowest_mixture_of_other_formulas": [{"formula": "HfRh2Zn", "space_group": "Fm-3m", "share_of_atoms": 0.667, "formation_energy_eV_per_atom": -0.9, "structure_is_from": "the Materials Project"}, {"formula": "HfRh", "space_group": "Cmcm", "share_of_atoms": 0.333, "formation_energy_eV_per_atom": -0.946, "structure_is_by_analogy": true}], "energy_above_that_mixture_meV_per_atom": 33}, "structure": {"cell": {"a": 4.481, "c": 10.972}, "sites": [["Hf", "1a", 0, 0, 0], ["Hf", "1b", 0, 0, 0.5], ["Hf", "2d", "1/3", "2/3", 0.1832], ["Rh", "2c", 0, 0, 0.2498], ["Rh", "2d", "1/3", "2/3", 0.4219], ["Rh", "2d", "1/3", "2/3", 0.9201], ["Zn", "2d", "1/3", "2/3", 0.665]], "relaxed_in": "r²SCAN", "before_relaxation": {"source": "a calculated one from the Alexandria database", "space_group": "P-3m1", "cell": {"a": 4.515, "c": 11.037}, "sites": [["Hf", "1a", 0, 0, 0], ["Hf", "1b", 0, 0, 0.5], ["Hf", "2d", "1/3", "2/3", 0.1826], ["Rh", "2c", 0, 0, 0.2493], ["Rh", "2d", "1/3", "2/3", 0.4215], ["Rh", "2d", "1/3", "2/3", 0.9204], ["Zn", "2d", "1/3", "2/3", 0.6656]]}}, "notes_on_the_results": {"notes": ["In a separate calculation of its elastic constants at 0 K, a strain lowered the structure's energy, so it came out mechanically unstable. These values are for it undistorted.", "No lower state came from starting with parallel or opposed spins."]}, "run_times": {"relaxation_and_ground_state": ["The learned potential PET-MAD, first guess at the structure, which DFT may not use (12 atoms): 16 s on 4 vCPUs (AMD EPYC).", "r²SCAN single point, 12 runs (12 atoms): from 18 s (243 k-points, light settings) to 40 s (605 k-points) on 4 vCPUs, summing to 4.8 min.", "r²SCAN relaxation (12 atoms, 243 k-points, 5 steps): 16 s on 16 vCPUs (Intel Xeon).", "r²SCAN single point with band energies (12 atoms, 243 k-points, bands at 139 k-points): 13 s on 16 vCPUs (AMD EPYC).", "r²SCAN single point with density of states (12 atoms, 144 k-points, 1,152-point k-mesh for the density of states): 10 s on 16 vCPUs (AMD EPYC).", "r²SCAN+SOC single point with density of states (12 atoms, 144 k-points, 1,152-point k-mesh for the density of states): 27 s on 16 vCPUs (AMD EPYC).", "Together these used 38 vCPU-minutes."]}}